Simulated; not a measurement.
{"formula": "TlSrLaBr6", "space_group": "P-31c", "property": "effective masses", "method": {"name": "r²SCAN+rVV10 without spin–orbit coupling or phonons, as the bare bands' conductivity masses, averaged over each edge's carriers at 300 K", "program": "The DFT code and BoltzTraP2 26.3.1"}, "notes": ["A carrier's mass is the harmonic mean over directions.", "The distance to the next band is the least at one k-point, among the states within 0.1 eV of the edge.", "A density-of-states mass gives the effective density of states at 300 K, and can lie under the conductivity mass where a band isn't parabolic.", "Spin–orbit coupling on its heavy atoms can change the masses markedly.", "Values are capped at 50 mₑ. A heavier mass is only rough, and the interpolation's noise can make it far too light.", "The remaining notes are on the crystal's structure and ground state.", "Without spin–orbit coupling, the gap in r²SCAN+rVV10 of a halide of Tl or Pb is typically about 10% too narrow.", "With spin–orbit coupling a gap in r²SCAN+rVV10 is usually too narrow, so it needn't be nearer the real one than the gap without."], "caution": "Some of these results are doubtful; see the notes after them.", "values": {"electron_mass_mₑ": "over 50", "electron_masses_by_direction_mₑ": {"in the ab plane": "over 50", "along c": "over 50"}, "electron_density_of_states_mass_mₑ": 39, "effective_density_of_conduction_states_at_300_K_per_cm3": 6.2e+21, "conduction_bottom_at": "M", "distance_to_the_next_conduction_band_eV": 0.0, "hole_mass_mₑ": 0.83, "hole_masses_by_direction_mₑ": {"in the ab plane": 0.8, "along c": 0.89}, "hole_density_of_states_mass_mₑ": 0.79, "effective_density_of_valence_states_at_300_K_per_cm3": 1.8e+19, "valence_top_at": "Γ", "distance_to_the_next_valence_band_eV": 0.37}, "structure": {"cell": {"a": 7.787, "c": 13.344}, "sites": [["Tl", "2b", 0, 0, 0], ["Sr", "2c", "1/3", "2/3", 0.25], ["La", "2d", "2/3", "1/3", 0.25], ["Br", "12i", 0.0089, 0.3677, 0.6257]], "relaxed_in": "r²SCAN+rVV10", "starting_structure": "a calculated one from the Alexandria database"}, "ground_state": {"method": "r²SCAN+rVV10", "program": "dft", "energy_above_hull_meV_per_atom": 88, "magnetic_order": "none"}, "notes_on_the_results": {"notes": ["The conduction band comes within 0.02 eV of its bottom at Γ too.", "Electrons, whose edge lies at M: 470 mₑ in the ab plane and 520 along c, with a harmonic mean of 490. Their band comes within 0.02 eV of that edge at Γ, where the gap counts as direct. Their density-of-states mass, with all bands and valleys, is 39.2 mₑ. At the edge's own wavevector, the next band lies 0.01 eV higher. Among the states within 0.1 eV of the edge, that vertical distance falls to zero.", "HSE06 puts a band edge in another valley, so the masses may differ from these.", "A check of the slopes at some points suggests that the interpolation makes the electrons about 10% too heavy."], "on_the_method": {"known_error": "We have no test on bands as narrow as its electrons', whose masses depend strongly on the functional, and whose real carriers often hop as small polarons."}}, "run_times": {"this_property": ["r²SCAN+rVV10 single point with band energies, 6 runs (18 atoms, 18 k-points): from 13 s (bands at 12 k-points) to 36 s (bands at 76 k-points) on 16 vCPUs, summing to 2.4 min.", "r²SCAN+rVV10 single point with band energies (18 atoms, 18 k-points, bands at 1 k-point): 8 s on 4 vCPUs (AMD EPYC).", "BoltzTraP2, band interpolation and Boltzmann transport (18 atoms, 19 bands, 155 irreducible k-points): 6 s on 4 vCPUs (AMD EPYC).", "Together these used 39 vCPU-minutes."]}}